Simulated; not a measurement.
{"formula": "Ni3Pd3Ge2Si", "space_group": "P-62m", "property": "optical response and colour of a metal", "method": {"name": "r²SCAN", "program": "dft", "known_error": "In our tests on 21 metals, its reflectance near 633 nm missed the measured one by 4 percentage points in the median, but by 19 to 28 in copper, TiN and AuAl₂, and in an earlier test by 38 in VN."}, "notes": ["The spectrum is that of independent particles, without local fields or spin–orbit coupling. The free electrons' damping isn't calculated, but taken as 0.1 eV. The transitions between bands are smeared by 0.1 eV, and their lifetimes, which would smooth peaks and dips, are left out.", "A reflectance is a flat surface's at normal incidence, and the colour is that of its mirror reflection in daylight. They and ε are means over polarisations. The film is free-standing and has that mean ε, and the sunlight is AM1.5G. The sphere is far smaller than the wavelength, and a value for a range is a mean over photon energy.", "The lowest plasmon is taken as the first energy at which ε₁ rises through zero with an ε₂ under 2, or under 5 if that zero is sharp. The strongest peak of energy loss can lie far higher. Over 8 eV ε₁ often grazes zero, so the plasmon can be many eV wide, and another zero could have counted. Its energy hasn't been tested against measurement."], "values": {"unscreened_plasma_energy_of_free_electrons_eV": 3.89, "least_unscreened_plasma_energy_over_polarisations_eV": 3.75, "polarisation_of_plasmon_and_onset": "none, as they are those of the mean ε", "lowest_plasmon_eV": 18.22, "interband_onset_eV": null, "reflectance_percent": {"450 nm": 51, "550 nm": 52, "633 nm": 54, "650 nm": 54}, "permittivity_at_633_nm": {"ε1": -0.46, "ε2": 19}, "interband_ε2": {"0.5 eV": 41, "0.75 eV": 25, "1 eV": 26, "1.25 eV": 34, "1.5 eV": 34, "2 eV": 19, "3 eV": 14, "5 eV": 7.9}, "plasmonic_quality_−ε1/ε2_at_633_nm": 0.02, "colour_CIELAB": {"L*": 77, "a*": 0, "b*": 1, "C*": 1}, "sunlight_absorbed_by_an_opaque_piece_percent": 44, "daylight_through_a_10_nm_film_percent": 24, "width_of_hyperbolic_range_eV": 0.0, "absorption_of_a_small_sphere_in_water_um2_per_um3": {"400 to 700 nm": 15, "700 to 1350 nm": 4.3}, "mean_interband_ε2_from_800_to_2500_nm": 30}, "structure": {"cell": {"a": 6.198, "c": 3.53}, "sites": [["Ni", "3f", 0.246, 0, 0], ["Pd", "3g", 0.6061, 0, 0.5], ["Ge", "2c", "1/3", "2/3", 0], ["Si", "1b", 0, 0, 0.5]], "relaxed_in": "r²SCAN", "starting_structure": "a calculated one from the Open Quantum Materials Database"}, "ground_state": {"method": "r²SCAN", "program": "dft", "energy_above_hull_meV_per_atom": 22, "magnetic_order": "none"}, "notes_on_the_results": {"notes": ["The free electrons' plasma energy is 3.89 eV (3.8 across c and 4.1 along c). The mean ε₁ first rises through zero at 0.79 eV, but with an ε₂ of 28 that is too damped to count as a plasmon. The lowest zero that is sharp, or has little loss, is the plasmon at 18.22 eV.", "Up to 8 eV, the mean ε₂ of the transitions between bands has a local peak of 35 at 1.4 eV. It is already over 1 at 0.3 eV, the lowest energy that is looked at, so no onset is given. A clear window, in which it stays under 1 just above the plasmon, is looked for only where the plasmon lies under 5 eV.", "At 633 nm, by axis, ε is 0.58 + 19i across c and −2.6 + 21i along c. Depending on the polarisation, it reflects 52% across c and 57% along c, a contrast of 5 points.", "The absorption of a small sphere of it in water has no strong, clear peak between 0.5 and 5 eV, but rises to 55 μm² per μm³ by 5 eV. The sphere's plasmon needs ε₁ near −3.5 and a small ε₂.", "From 5.33 eV to 6.53 eV, ε₁ is negative for one polarisation and positive for another, and that is the widest of several such stretches. But to count as hyperbolic it has to be larger in size than ε₂ in both, and no such range is 0.05 eV wide. Within that stretch it comes nearest at 6.18 eV, where ε is 0.91 + 7.1i across c and −0.91 + 7.2i along c."]}, "run_times": {"this_property": ["r²SCAN single point with independent-particle optics (9 atoms, 588 k-points, 140 bands, k·p interpolation between the k-points): 1.9 min on 4 vCPUs (AMD EPYC)."]}}